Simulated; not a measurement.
{"material": "amorphous Sn₆₀Al₂₆In₁₄ oxide", "family": "amorphous oxide semiconductors", "design": {"base": "Sn", "second": "In", "second_percent": 14, "third": "Al", "third_percent": 26, "fourth": null, "fourth_percent": 0}, "nominal_atomic_percent": {"Al": 9.29, "In": 5.0, "O": 64.29, "Sn": 21.43}, "method": "One cell of this glass, which learned potentials quenched from the melt and DFT then relaxed. One cell's values scatter about the glass's. Springs kept the hot anions from pairing. So fast a quench leaves more disorder than a real glass has, and the composition may really crystallise or unmix. VASP then calculated the cells in r²SCAN+rVV10 at one k-point, without spin. A cell counts as relaxed if no force is over 0.15 eV/Å. A learned potential proposes how the ions follow a strain or a field, and directions in which it slides are pinned. That can leave one cell's modulus a fifth too high. The moduli are Voigt's averages, an upper bound. Neighbours are counted within 1.32 times the cation's usual distance to its three nearest anions, and their means are over the cations. The mean bond length averages each kind of bond's median. The formation energy is from the elements' crystals and molecules, whose runs had their own cutoff and k-meshes, with no correction. The electrons' responses are plain r²SCAN's. The spectrum is of independent electrons on a finer mesh, with the empty bands raised by HSE06's shift. Tauc's line is fitted where α is 30,000 to 200,000 per cm, and no gap is given where it ends well below the cells' lowest transitions. The index is at 633 nm, from ε∞ in a finite field, with that spectrum's dispersion.", "check_against_measurements": {"summary": "Against measurements on dense films and bulk glasses of oxides and oxynitrides, this method's mean error, and its root-mean-square error in a change, were: density 1% low and 5% (45 cases); Young's modulus 18% low and 21% (29 cases); index 1% high and 3% (34 cases); dielectric constant κ 3% low and 37% (76 cases); Tauc gap 13% low and 23% (31 cases, and 1 with no value). Over amorphous materials of all sorts, they were 1% high and 2% for 50 bond lengths, and 1% high and 13% for 53 coordination numbers. No formation energy or thermal conductivity was compared.", "properties": {"density": {"bar": "met", "least_change_taken_as_resolved": "12%"}, "Young's modulus": {"bar": "missed, with an error in a change of 21% (23% among films), against a bar of 11% and 64% for predicting no change", "least_change_taken_as_resolved": "26%"}, "refractive index": {"bar": "missed, with an error in a change of 4.1% among films, against a bar of 3.5% and 19% for predicting no change", "least_change_taken_as_resolved": "7%"}, "dielectric constant κ": {"bar": "missed, with an error in a change of 37% (45% among films), against a bar of 15% and 90% for predicting no change", "least_change_taken_as_resolved": "57%"}, "mean bond length": {"bar": "missed, with an error in a change of 2.7% among films, against a bar of 2% and 22% for predicting no change", "least_change_taken_as_resolved": "4%"}, "mean coordination number": {"bar": "missed, with an error in a change of 13% (15% among films), against a bar of 10% and 69% for predicting no change", "least_change_taken_as_resolved": "17%"}}}, "atoms_in_the_cell": {"Al": 9, "In": 5, "O": 63, "Sn": 21}, "density_g_per_cm3": 5.959, "youngs_modulus_gpa": 128.731, "mean_coordination": 5.486, "mean_bond_length_angstrom": 2.019, "formation_energy_ev_per_atom": -2.082, "bulk_modulus_gpa": 112.224, "shear_modulus_gpa": 49.178, "failures": [], "structure_from_the_learned_potential": {"cubic_cell_side_angstrom": 10.643, "positions_angstrom": {"Al": [[9.059, 0.692, 5.555], [3.807, 1.406, 5.792], [1.465, 8.717, 3.661], [6.884, 8.604, 5.525], [1.183, 8.951, 9.384], [7.316, 3.829, 2.931], [6.303, 6.11, 1.118], [3.895, 9.824, 3.742], [6.984, 4.88, 8.9]], "In": [[1.503, 10.553, 6.8], [3.951, 9.957, 10.642], [1.278, 1.398, 0.087], [8.922, 0.809, 2.082], [3.524, 2.757, 8.725]], "O": [[2.238, 6.228, 2.396], [0.259, 7.979, 2.63], [8.044, 4.97, 4.016], [9.953, 0.784, 4.065], [7.858, 10.065, 5.422], [6.001, 4.459, 1.936], [4.896, 6.211, 5.014], [8.403, 0.721, 10.626], [4.115, 4.986, 8.123], [3.171, 8.121, 3.749], [7.573, 6.625, 8.645], [7.028, 0.277, 2.554], [9.662, 3.563, 6.26], [4.468, 3.21, 6.058], [5.86, 5.448, 10.093], [8.4, 9.061, 8.608], [0.385, 5.075, 1.194], [10.241, 6.208, 4.629], [7.749, 3.608, 9.939], [7.815, 1.965, 5.431], [4.421, 6.56, 1.097], [0.417, 10.618, 9.388], [2.152, 8.867, 0.279], [5.806, 10.309, 9.681], [1.594, 3.649, 7.824], [6.726, 7.922, 0.419], [1.887, 5.131, 5.49], [3.005, 1.323, 7.378], [2.148, 10.291, 3.272], [3.664, 4.346, 3.297], [0.252, 0.778, 1.679], [9.829, 5.377, 9.595], [4.301, 1.049, 3.93], [8.248, 5.809, 1.489], [0.388, 8.25, 7.889], [5.514, 0.915, 6.248], [2.818, 7.06, 6.735], [5.691, 9.305, 4.296], [4.515, 7.859, 9.107], [8.581, 2.96, 2.016], [8.356, 8.674, 2.762], [0.023, 2.977, 10.268], [1.893, 6.454, 9.812], [5.34, 1.816, 0.845], [3.137, 1.147, 10.128], [3.432, 10.011, 5.702], [2.872, 4.099, 10.323], [10.135, 0.555, 6.945], [2.567, 9.498, 8.333], [10.01, 6.1, 7.172], [5.608, 2.78, 8.703], [10.431, 8.065, 10.373], [0.567, 3.349, 3.752], [2.458, 2.412, 2.04], [6.173, 7.006, 2.78], [1.874, 1.726, 5.278], [4.595, 9.63, 1.969], [0.863, 8.866, 5.313], [7.893, 7.183, 5.321], [5.935, 8.564, 7.052], [6.225, 2.657, 3.667], [7.164, 4.463, 7.134], [7.685, 1.391, 8.204]], "Sn": [[3.803, 5.143, 6.193], [1.145, 1.351, 3.382], [3.923, 5.97, 9.881], [8.791, 6.855, 3.322], [8.664, 5.278, 5.887], [9.195, 4.212, 0.562], [6.404, 0.73, 4.425], [6.471, 8.948, 2.19], [6.673, 1.659, 10.045], [0.836, 7.054, 6.148], [1.769, 4.32, 2.509], [6.502, 2.54, 6.882], [1.038, 4.576, 9.509], [1.102, 7.213, 1.014], [9.203, 0.253, 8.776], [9.48, 7.246, 8.795], [0.89, 3.444, 5.885], [4.655, 2.791, 2.399], [6.509, 8.431, 9.124], [3.933, 8.651, 7.166], [4.2, 6.46, 3.141]]}}, "structure_relaxed_by_dft": {"cubic_cell_side_angstrom": 10.636, "positions_angstrom": {"Al": [[9.052, 0.7, 5.546], [3.801, 1.4, 5.783], [1.457, 8.71, 3.668], [6.888, 8.6, 5.522], [1.187, 8.95, 9.376], [7.317, 3.822, 2.929], [6.302, 6.099, 1.12], [3.887, 9.816, 3.75], [6.978, 4.874, 8.894]], "In": [[1.497, 10.549, 6.796], [3.954, 9.979, 0.024], [1.274, 1.407, 0.073], [8.919, 0.791, 2.078], [3.524, 2.757, 8.719]], "O": [[2.236, 6.227, 2.396], [0.253, 7.968, 2.635], [8.051, 4.961, 4.012], [9.948, 0.784, 4.058], [7.861, 10.06, 5.42], [5.995, 4.445, 1.933], [4.901, 6.212, 5.018], [8.401, 0.719, 10.617], [4.121, 4.981, 8.115], [3.163, 8.113, 3.76], [7.561, 6.621, 8.642], [7.02, 0.269, 2.546], [9.651, 3.553, 6.255], [4.473, 3.202, 6.051], [5.86, 5.444, 10.091], [8.395, 9.059, 8.608], [0.378, 5.07, 1.208], [10.254, 6.2, 4.628], [7.745, 3.603, 9.933], [7.807, 1.969, 5.42], [4.416, 6.545, 1.102], [0.42, 10.614, 9.37], [2.159, 8.87, 0.277], [5.806, 10.306, 9.679], [1.586, 3.66, 7.819], [6.719, 7.918, 0.418], [1.888, 5.114, 5.484], [2.992, 1.331, 7.369], [2.14, 10.28, 3.273], [3.661, 4.346, 3.305], [0.253, 0.781, 1.666], [9.824, 5.388, 9.599], [4.295, 1.046, 3.929], [8.233, 5.803, 1.489], [0.385, 8.242, 7.885], [5.508, 0.906, 6.246], [2.813, 7.049, 6.725], [5.691, 9.297, 4.294], [4.515, 7.843, 9.087], [8.577, 2.949, 2.011], [8.351, 8.669, 2.77], [0.016, 2.983, 10.252], [1.893, 6.459, 9.8], [5.332, 1.806, 0.841], [3.134, 1.154, 10.113], [3.433, 10.004, 5.694], [2.869, 4.101, 10.326], [10.127, 0.572, 6.935], [2.567, 9.488, 8.317], [9.998, 6.092, 7.175], [5.607, 2.784, 8.701], [10.427, 8.068, 10.368], [0.56, 3.345, 3.747], [2.459, 2.421, 2.037], [6.165, 6.997, 2.777], [1.883, 1.722, 5.262], [4.583, 9.615, 1.982], [0.854, 8.864, 5.318], [7.895, 7.179, 5.32], [5.937, 8.567, 7.044], [6.222, 2.645, 3.652], [7.159, 4.457, 7.132], [7.676, 1.387, 8.189]], "Sn": [[3.804, 5.132, 6.185], [1.143, 1.349, 3.37], [3.923, 5.968, 9.875], [8.81, 6.85, 3.32], [8.652, 5.27, 5.887], [9.19, 4.211, 0.562], [6.398, 0.725, 4.419], [6.465, 8.936, 2.189], [6.675, 1.662, 10.038], [0.831, 7.05, 6.154], [1.762, 4.323, 2.519], [6.496, 2.532, 6.876], [1.038, 4.582, 9.504], [1.109, 7.221, 1.013], [9.196, 0.259, 8.766], [9.468, 7.246, 8.795], [0.888, 3.428, 5.882], [4.647, 2.793, 2.396], [6.502, 8.428, 9.116], [3.931, 8.639, 7.154], [4.195, 6.459, 3.144]]}}, "run_times": ["melt and quench on the learned potential PET-MAD-S 1.6 (with VASP's single points, to correct its pressure), 6 runs (98 atoms): 2,764 to 3,595 s each on 16 vCPUs (AMD EPYC, Intel Xeon).", "r²SCAN+rVV10 relaxation in VASP, 6 runs (98 atoms): 373 to 1,014 s each on 16 vCPUs (AMD EPYC, Intel Xeon).", "r²SCAN response to a field in VASP, 4 runs (98 atoms): 1,776 to 2,432 s each on 16 vCPUs (AMD EPYC, Intel Xeon).", "r²SCAN+rVV10 force constants in VASP, 4 runs (98 atoms): 606 to 1,171 s each on 16 vCPUs (AMD EPYC, Intel Xeon).", "r²SCAN+rVV10 elastic constants in VASP, 6 runs (98 atoms): 1,160 to 1,549 s each on 16 vCPUs (AMD EPYC, Intel Xeon).", "HSE06 levels in VASP, 4 runs (98 atoms): 238 to 327 s each on 16 vCPUs (AMD EPYC).", "r²SCAN optical spectrum in VASP, 4 runs (98 atoms): 1,167 to 2,328 s each on 16 vCPUs (AMD EPYC, Intel Xeon)."]}